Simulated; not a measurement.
{"formula": "CsTmSiS4", "space_group": "P2_12_12_1", "property": "lattice thermal conductivity", "of": {"temperature_K": 600}, "method": {"name": "the phonons' Boltzmann equation with three-phonon, four-phonon and isotope scattering, and wave-like tunnelling between branches, on forces from r²SCAN+rVV10", "program": "Our DFT code, phono3py 4.13 and FourPhonon 1.3, with our own scripts for the force constants", "known_error": "In our test of r²SCAN near 300 K on 7 crystals with such strongly damped phonons, it was typically a factor of 1.4 from the measured value, and mostly too low."}, "notes": ["The conductivity is a mean over directions, for the perfect lattice as it is at 0 K, whether or not that survives to this temperature.", "The force constants were fitted to the forces in 70 randomly displaced supercells, with Born charges found by perturbation theory in our DFT code with r²SCAN.", "The strongest bonds set the cubic forces' share, which says little of a loosely held atom.", "The carriers' medians are weighted by the heat that each mode carries, and that of the free path needn't be the product of the other two. These medians follow whichever modes still carry the heat, so more scattering can raise them.", "The carriers' speed along a direction is only its part that way, and the figures that name no direction are of the mean.", "Branches are counted from the lowest at each wavevector.", "The phonons' mesh has 189 wavevectors, and a listed mode's share of the heat is that of all its equivalent wavevectors together. The modes nearest Γ also stand for the longer waves that the mesh misses, so their shares, and those of the lowest frequencies, depend on the mesh. The four-phonon rates are sampled at random, so the lifetime and share of a mode that is scattered mostly that way can be far off.", "Tunnelling between branches is in the conductivity, and is left out of the shares of the heat and of the medians.", "The 4f levels of Tm, which scatter phonons and hold heat in a real crystal, are left out.", "Wavevectors q are in the reciprocal axes of the conventional cell.", "Our tests of these vibrations against measurement had no crystal with a partly filled 4f shell in the core.", "The remaining notes are on the crystal's structure and ground state.", "Tm is calculated as trivalent, with its 4f electrons held in the core, so their moment and levels are left out. Its PAW file is pslibrary's, regenerated with an added f projector that was set by agreement with VASP.", "Tm's empty 4f level may really lie below the conduction band, and narrow the gap.", "The gap in r²SCAN+rVV10 is usually too narrow, unless a real 4f level lies inside it."], "caution": "Some of these results are doubtful; see the notes after them.", "values": {"conductivity_W_per_m_K": 0.57, "conductivity_by_axis_W_per_m_K": {"a": 0.6, "b": 0.8, "c": 0.31}, "isotopically_pure_conductivity_W_per_m_K": 0.57, "conductivity_in_100_nm_grains_W_per_m_K": 0.53, "conductivity_by_axis_within_one_100_nm_grain_W_per_m_K": {"a": 0.55, "b": 0.75, "c": 0.28}, "frequency_below_which_heat_is_carried_in_100_nm_grains_cm-1": {"50%": 43, "90%": 176}, "percent_of_heat_by_the_lowest_three_branches_in_100_nm_grains": 31, "lattice_thermal_diffusivity_mm2_per_s": 0.37, "isochoric_heat_capacity_MJ_per_m3_K": 1.54, "heat_carriers": {"median_free_path_nm": 5.2, "median_speed_km_per_s": 1.5, "median_lifetime_ps": 3.6, "percent_of_heat_capacity_that_carries_half_the_heat": 1.6}, "heat_carriers_along_the_best_direction": {"median_speed_km_per_s": 1.2, "median_lifetime_ps": 3.2, "percent_of_heat_capacity_that_carries_half_the_heat": 1.5}, "heat_carriers_along_the_worst_direction": {"median_speed_km_per_s": 1.3, "median_lifetime_ps": 6.6, "percent_of_heat_capacity_that_carries_half_the_heat": 0.18}, "frequency_below_which_heat_is_carried_cm-1": {"50%": 42, "90%": 151}, "percent_of_heat_by_frequency_cm-1": {"0 to 50": 63, "50 to 100": 23, "100 to 150": 3, "150 to 200": 3, "200 to 250": 1, "250 to 300": 2, "over 300": 4}, "percent_of_heat_by_branch": {"1": 14, "2": 14, "3": 7, "4": 4, "5": 11, "6": 8, "7 to 84": 42}, "modes_that_carry_the_most_heat": [{"branch": 1, "at": "q = (0, 1/7, 0)", "equivalent_wavevectors": 2, "frequency_cm-1": 13, "speed_km_per_s": 1.9, "lifetime_ps": 25, "percent_of_heat": 2.9}, {"branch": 1, "at": "q = (1/9, 0, 1/3)", "equivalent_wavevectors": 4, "frequency_cm-1": 16, "speed_km_per_s": 1.8, "lifetime_ps": 16, "percent_of_heat": 2.4}, {"branch": 2, "at": "q = (1/9, 0, 0)", "equivalent_wavevectors": 2, "frequency_cm-1": 12, "speed_km_per_s": 1.9, "lifetime_ps": 27, "percent_of_heat": 2.2}, {"branch": 5, "at": "q = (0, 0, 1/3)", "equivalent_wavevectors": 2, "frequency_cm-1": 23, "speed_km_per_s": 2.5, "lifetime_ps": 12, "percent_of_heat": 2.0}, {"branch": 2, "at": "q = (1/9, 0, 1/3)", "equivalent_wavevectors": 4, "frequency_cm-1": 20, "speed_km_per_s": 1.9, "lifetime_ps": 12, "percent_of_heat": 1.9}, {"branch": 5, "at": "q = (1/9, 1/7, 1/3)", "equivalent_wavevectors": 8, "frequency_cm-1": 36, "speed_km_per_s": 2.3, "lifetime_ps": 4.2, "percent_of_heat": 1.9}, {"branch": 3, "at": "q = (0, 1/7, 1/3)", "equivalent_wavevectors": 4, "frequency_cm-1": 22, "speed_km_per_s": 2.1, "lifetime_ps": 8.6, "percent_of_heat": 1.8}, {"branch": 2, "at": "q = (1/9, 1/7, 1/3)", "equivalent_wavevectors": 8, "frequency_cm-1": 24, "speed_km_per_s": 1.9, "lifetime_ps": 5.9, "percent_of_heat": 1.8}], "heat_capacity_weighted_anharmonic_linewidth_percent_of_frequency": 4.9, "cubic_forces_at_classical_thermal_displacements_percent_of_harmonic": 24, "four_phonon_percent_of_heat_carrying_phonons_scattering": 18, "tunnelling_percent_of_conductivity": 27}, "structure": {"cell": {"a": 6.25, "b": 6.625, "c": 17.516}, "sites": [["Cs", "4a", 0.0009, 0.0104, 0.0309], ["Tm", "4a", 0.2081, 0.5185, 0.7282], ["Si", "4a", 0.2099, 0.0211, 0.3321], ["S", "4a", 0.0578, 0.5158, 0.0958], ["S", "4a", 0.0632, 0.7458, 0.8523], ["S", "4a", 0.1011, 0.2454, 0.8431], ["S", "4a", 0.1039, 0.0787, 0.2194]], "relaxed_in": "r²SCAN+rVV10", "starting_structure": "a measured one from the Crystallography Open Database"}, "ground_state": {"method": "r²SCAN+rVV10", "program": "our DFT code", "energy_above_hull_meV_per_atom": 0, "magnetic_order_without_4f_moments": "none"}, "notes_on_the_results": {"notes": ["The conductivity would be 19% higher without four-phonon scattering, and 2% lower in the relaxation-time approximation.", "Our own correction for the longest sound waves, which phono3py's mesh samples poorly, gives 9% of the conductivity.", "The grains' walls are taken to scatter every phonon. The conductivity in grains includes 0.15 W/(m K) of tunnelling, which was calculated again with the walls' scattering added to the modes' widths. The values by axis within one grain include tunnelling.", "Tunnelling isn't calculated again for the mean values without four-phonon scattering and with one isotope of each element, but is held at 0.15 W/(m K).", "By the fitted force constants, the lowest optical mode at Γ is 19 cm⁻¹, moving the atoms mostly along a, with 52% of its kinetic energy on Tm and 37% on S; and the lowest mode of the waves that double the cell, at q = (0, 0, 1/2), is 12 cm⁻¹, moving the atoms mostly along a, with 40% of its kinetic energy on Tm, 30% on S and 23% on Cs. Under 40 cm⁻¹ the fit can be off by tens of cm⁻¹, and can hide a weak instability. A mode can be low because its atoms are heavy, so these shares needn't show which atom is held most loosely.", "At 600 K its phonons are strongly damped. Heat then also shifts their frequencies, which is left out, and can change the value by a third or more.", "A separate calculation of its harmonic spectrum, by frozen waves, found no imaginary mode at its own wavevectors."]}, "run_times": {"this_property": ["Drawing of randomly displaced supercells: 3 s on 4 vCPUs (AMD EPYC).", "Our DFT code, r²SCAN+rVV10 single point, 74 runs: from 14 s (112 atoms, 2 k-points) to 97 s (140 atoms, 8 k-points) on 16 vCPUs, summing to 37 min.", "Our DFT code, r²SCAN DFPT permittivity and Born charges with their ground state (28 atoms, 18 k-points, 4×4×4 k-mesh for the field's response in a reduced basis): 5.3 min on 16 vCPUs (AMD EPYC).", "phono3py and FourPhonon, phonon Boltzmann transport with three-phonon scattering and randomly sampled four-phonon processes, after a fit of force constants to given forces (28 atoms, 189 three-phonon q-points): 11 min on 16 vCPUs (AMD EPYC).", "Together these used 14 vCPU-hours."]}}